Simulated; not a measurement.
{"formula": "NbI5", "space_group": "P2_1/c", "property": "orbital make-up of the electronic states", "method": {"name": "r²SCAN+rVV10, with Löwdin's projections of the states", "program": "our DFT code", "known_error": "In our tests on 61 crystals, our DFT code and VASP agreed within 0.05 eV on a centre and 1 point on a share nine times in ten, but another choice of orbitals often changes a share by 10 to 60% of itself, and typically moves a centre by 0.1 eV, or by 0.3 for an early metal's d and 0.7 for a metal's p."}, "notes": ["Our DFT code projects the states on free atoms' orbitals, made orthogonal by Löwdin's method, and our own script averages over energy, so counts and shares are approximate.", "A shell's centre is the mean energy of the middle 80% of its filled states, over all its element's atoms, and its marks are the means around their 10% and 90% points. Its count includes its share of the bonds, so a formally empty shell has one too.", "Energies are from the valence-band top, and states are counted down to −17 eV. A shell may have gaps between its marks, so its centre is a mean and needn't be a level. Weight in a distant band can pull a mark far out, and the centre too.", "The shares of the highest filled and the lowest empty state are means over any states that are degenerate with them. Those within 0.3 eV can differ, since a flatter band nearby can outweigh that state.", "The rest of the states lies in shells that aren't named, such as most elements' outer s, or in no orbital, as between the atoms. Most metals' empty p shells aren't projected on, so their neighbours' counts and shares take in part of that weight.", "These states are calculated without spin–orbit coupling, which would split I 5p.", "The remaining notes are on the crystal's structure and ground state.", "With spin–orbit coupling a gap in r²SCAN+rVV10 is usually too narrow, so it needn't be nearer the real one than the gap without."], "caution": "The crystal's structure or ground state is in some doubt; see the notes after the results.", "values": {"filled_shells": {"Nb 4d": {"electrons_per_atom": 3.9, "centre_eV": null, "lower_mark_eV": null, "upper_mark_eV": -1.3}, "I 5p": {"electrons_per_atom": 5.1, "centre_eV": -2.07, "lower_mark_eV": -3.8, "upper_mark_eV": -0.5}}, "shares_within_0.3_eV_of_the_valence_band_top_percent": {"I 5p": 96, "Nb 4d": 3, "the rest": 1}, "shares_within_0.3_eV_of_the_conduction_band_bottom_percent": {"Nb 4d": 68, "I 5p": 29, "the rest": 3}, "shares_of_the_highest_filled_state_percent": {"I 5p": 97, "Nb 4d": 2, "the rest": 1}, "shares_of_the_lowest_empty_state_percent": {"Nb 4d": 73, "I 5p": 24, "the rest": 3}}, "structure": {"cell": {"a": 10.616, "b": 6.436, "c": 14.05, "beta": 108.76}, "sites": [["Nb", "4e", 0.2179, 0.0058, 0.3071], ["I", "4e", -0.0001, 0.2422, 0.3348], ["I", "4e", 0.1921, 0.2337, 0.1408], ["I", "4e", 0.1921, 0.7401, 0.9559], ["I", "4e", 0.3902, 0.7545, 0.7659], ["I", "4e", 0.3944, 0.2457, 0.9306]], "relaxed_in": "r²SCAN+rVV10", "starting_structure": "a calculated one from the Materials Project"}, "ground_state": {"method": "r²SCAN+rVV10", "program": "our DFT code", "energy_above_hull_meV_per_atom": 13, "magnetic_order": "none"}, "notes_on_the_results": {"notes": ["Part of Nb 4d lies far down, among the s bands, which pull its lower mark down to −7.1 eV, and can pull its centre too, which comes out at −2.95 eV, so neither is given as a value.", "The remaining notes are on the crystal's structure and ground state.", "The crystal lies 13 meV per atom above another structure of this formula, a measured one (COD 7221145) in space group P-1.", "The ground state's band edges weren't searched for again with spin–orbit coupling, so its gap with that may be too wide.", "At its size, the gap in r²SCAN+rVV10 is typically 20 to 40% too narrow, by our tests, and can be under half the real one."]}, "run_times": {"this_property": ["Our DFT code, r²SCAN+rVV10 single point with density of states (24 atoms, 45 k-points, 270-point k-mesh for the density of states): 2.8 min on 16 vCPUs (Intel Xeon)."]}}